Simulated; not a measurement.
{"formula": "Sc5CoCu4", "space_group": "P4/mmm", "property": "orbital make-up of the electronic states", "method": {"name": "r²SCAN, with Löwdin's projections of the states", "program": "our DFT code", "known_error": "In our tests on 61 crystals, our DFT code and VASP agreed within 0.05 eV on a centre and 1 point on a share nine times in ten, but another choice of orbitals often changes a share by 10 to 60% of itself, and typically moves a centre by 0.1 eV, or by 0.3 for an early metal's d and 0.7 for a metal's p."}, "notes": ["Our DFT code projects the states on free atoms' orbitals, made orthogonal by Löwdin's method, and our own script averages over energy, so counts and shares are approximate.", "A shell's centre is the mean energy of the middle 80% of its filled states, over all its element's atoms, and its marks are the means around their 10% and 90% points. Its count includes its share of the bonds, so a formally empty shell has one too.", "Energies are from the Fermi level, and states are counted down to −12 eV, or −17 for Sc 3d. A shell may have gaps between its marks, so its centre is a mean and needn't be a level. Weight in a distant band can pull a mark far out, and the centre too.", "Densities of states are of both spins, and are converged to about 5%, except beside narrow peaks and in dips. Those at the Fermi level are averaged over about 0.1 eV, so beside a steep edge they take in its tail.", "The rest of the states lies in shells that aren't named, such as most elements' outer s, or in no orbital, as between the atoms. Most metals' empty p shells aren't projected on, so their neighbours' counts and shares take in part of that weight.", "The d shell of Sc is wide enough to take in part of the neighbours' states, so its weight in the filled states and at the Fermi level can be too high.", "The remaining notes are on the crystal's structure and ground state.", "r²SCAN puts the magnetic metals Cr, Fe and Co too low in energy beside many of their compounds, so one that has been made can seem unstable, most of all where that element is among its competing phases.", "r²SCAN can give a metal moments that are too large, or that the real one lacks, and can choose the wrong order."], "values": {"filled_shells": {"Sc 3d": {"electrons_per_atom": 2.0, "centre_eV": -1.88, "lower_mark_eV": -4.0, "upper_mark_eV": -0.3}, "Co 3d": {"electrons_per_atom": 7.9, "centre_eV": -1.92, "lower_mark_eV": -3.1, "upper_mark_eV": -1.0}, "Cu 3d": {"electrons_per_atom": 9.7, "centre_eV": -3.37, "lower_mark_eV": -3.9, "upper_mark_eV": -2.8}}, "states_at_the_fermi_level_per_eV_per_atom": 0.62, "mean_states_per_eV_per_atom_in_ranges_from_the_fermi_level": {"−1.5 to 0 eV": 0.71, "−0.3 to 0 eV": 0.64, "0 to 0.3 eV": 0.62, "0 to 1.5 eV": 0.79}, "shares_at_the_fermi_level_percent": {"Sc 3d": 57, "Cu 3d": 7, "Co 3d": 5, "the rest": 32}, "states_at_the_fermi_level_per_eV_per_atom_of_its_element": {"Sc 3d": 0.71, "Co 3d": 0.28, "Cu 3d": 0.11}}, "structure": {"cell": {"a": 3.212, "c": 16.18}, "sites": [["Sc", "1a", 0, 0, 0], ["Sc", "2g", 0, 0, 0.2015], ["Sc", "2g", 0, 0, 0.4056], ["Co", "1d", 0.5, 0.5, 0.5], ["Cu", "2h", 0.5, 0.5, 0.1002], ["Cu", "2h", 0.5, 0.5, 0.3035]], "relaxed_in": "r²SCAN", "starting_structure": "a calculated one from the Alexandria database"}, "ground_state": {"method": "r²SCAN", "program": "our DFT code", "energy_above_hull_meV_per_atom": 1, "magnetic_order": "antiferromagnetic"}, "notes_on_the_results": {"notes": ["Within 1.5 eV of the Fermi level the density of states, per eV and atom and averaged over about 0.1 eV, is highest (1.40) at +0.70 eV. It stays above half of that from +0.38 to +0.88 eV. Within 1.5 eV of the Fermi level it is lowest (0.50) at +1.05 eV."]}, "run_times": {"this_property": ["Our DFT code, r²SCAN single point with density of states (20 atoms, 363 k-points, 1,200-point k-mesh for the density of states, spin-polarised): 93 s on 16 vCPUs (AMD EPYC)."]}}